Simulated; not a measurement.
{"formula": "SnMoF5", "space_group": "C2/c", "property": "band gap", "method": {"name": "HSE06, without phonons or spin–orbit coupling", "program": "dft", "known_error": "In our one test on a magnet of a 4d or 5d metal HSE06's gap was about 2 eV wider than the measured one, and in 44 magnetic insulators of 3d metals it missed by 0.7 eV on average."}, "notes": ["Excitations within a partly filled d shell can absorb light far below this gap.", "Spin–orbit coupling, which is left out, may change this gap.", "An atomic sphere holds only a third to three quarters of a 4d or 5d ion's spin.", "Coordinates of k are in the reciprocal axes of the conventional cell.", "The remaining notes are on the crystal's structure and ground state.", "The gap in r²SCAN+U may be too narrow, but a U on Mo or W can also open a gap in a crystal that is really a metal.", "r²SCAN+U can choose the wrong magnetic order, or give one to a crystal that really has none."], "caution": "The crystal's structure or ground state is in some doubt; see the notes after the results.", "structure": {"cell": {"a": 7.388, "b": 7.553, "c": 7.712, "beta": 98.44}, "sites": [["Sn", "4e", 0, 0.5402, 0.25], ["Mo", "4a", 0, 0, 0], ["F", "4e", 0, 0.1028, 0.25], ["F", "8f", 0.0974, 0.2369, 0.6168], ["F", "8f", 0.2702, 0.0703, 0.0103]], "relaxed_in": "r²SCAN+U (U = 2.7 eV on Mo)", "starting_structure": "a calculated one from the Alexandria database"}, "values": {"band_gap_eV": 3.85, "gap_type": "indirect, but nearly direct", "valence_top_at": "zone-boundary point k = (0.5, 0.5, 0)", "conduction_bottom_at": "zone-boundary point k = (0, 1, 0)", "least_direct_gap_eV": 3.88, "least_direct_gap_at": "zone-boundary point k = (0.5, 0.5, 0)", "band_gap_with_spin_orbit_eV": null, "sizes_of_the_largest_moments_within_atomic_spheres_μB": {"Mo": 1.74}}, "ground_state": {"method": "r²SCAN+U", "program": "dft", "energy_above_hull_meV_per_atom": 23, "band_gap_eV": 3.72, "band_gap_with_spin_orbit_eV": 3.69, "magnetic_order": "antiferromagnetic"}, "notes_on_the_results": {"notes": ["HSE06 with spin–orbit coupling isn't set up here for magnets. The change that the coupling makes in r²SCAN+U would leave a gap of 3.82 eV, but what it does to this partly filled shell there needn't hold in HSE06.", "The remaining notes are on the crystal's structure and ground state.", "The crystal's relaxation moved far from the starting structure."]}, "run_times": {"this_property": ["HSE06 single point with band energies (14 atoms, 30 k-points, bands at 4 k-points, spin-polarised): 34 s on 16 vCPUs (AMD EPYC).", "PBEsol+U single point (14 atoms, 16 k-points, spin-polarised): 10 s on 4 vCPUs (AMD EPYC).", "HSE06 single point (14 atoms, 30 k-points, spin-polarised): 2.5 min on 16 vCPUs (AMD EPYC).", "Together these used 49 vCPU-minutes."]}}